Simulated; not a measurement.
{"formula": "Cu10Sn3", "space_group": "P6_3/m", "property": "relaxed structure and formation energy", "method": {"name": "r²SCAN", "program": "dft", "known_error": "On alloys and other crystals with few anions or none in our tests, it missed measured formation enthalpies by 0.05 eV per atom and volumes by 1.5% on average."}, "notes": ["A learned potential took the relaxation's first steps, and DFT finished it. No distortion of lower symmetry was looked for, except any that an order of spins or orbitals brings, so the crystal may be unstable against one.", "The values with spin–orbit coupling rest on a further run, with no atom moved. All the others leave it out.", "The hull is built from a list of measured and predicted phases of these elements, in the same method. Most of those were relaxed by a learned potential and then loosely by DFT, which in a few left the potential's cell as it was.", "In our tests the cohesive energies of 22 transition metals missed by 0.4 eV per atom on average, and a compound carries its elements' errors in proportion.", "The states at the Fermi level are averaged over about 0.1 eV.", "A label such as Cu1 counts that element's sites, in the structure's order.", "The formation energy is relative to fcc Cu and grey Sn.", "r²SCAN puts grey tin, the reference for Sn, about 0.1 eV per atom too far below white tin, the metal (against the real difference in Mehl et al., arXiv:2010.07168). So a metal's formation energy can be about 0.1 eV too high for each Sn atom, as our fit to measured intermetallics also finds, with a wide scatter. That changes its energy above the hull only where elemental Sn is a competing phase."], "structure": {"cell": {"a": 7.267, "c": 7.874}, "sites": [["Cu", "2b", 0, 0, 0], ["Cu", "2c", "1/3", "2/3", 0.25], ["Cu", "4f", "1/3", "2/3", 0.577], ["Cu", "12i", 0.0277, 0.3568, 0.0837], ["Sn", "6h", 0.3177, 0.2952, 0.25]], "relaxed_in": "r²SCAN", "before_relaxation": {"source": "a calculated one from the Materials Project", "space_group": "P6_3/m", "cell": {"a": 7.269, "c": 7.874}, "sites": [["Cu", "2b", 0, 0, 0], ["Cu", "2c", "1/3", "2/3", 0.25], ["Cu", "4f", "1/3", "2/3", 0.5772], ["Cu", "12i", 0.0299, 0.3584, 0.083], ["Sn", "6h", 0.3171, 0.2939, 0.25]]}}, "values": {"formation_energy_eV_per_atom": 0.031, "energy_above_hull_meV_per_atom": 31, "cohesive_energy_eV_per_atom": 3.72, "band_gap_eV": 0.0, "states_at_fermi_level_per_eV_per_atom": 0.22, "unenhanced_sommerfeld_coefficient_mJ_per_K2_per_mol_of_atoms": 0.51, "density_g_per_cm3": 9.14, "volume_Å3_per_atom": 13.85, "magnetic_order": "none", "formation_energy_with_spin_orbit_eV_per_atom": 0.033, "band_gap_with_spin_orbit_eV": 0.0, "states_at_fermi_level_with_spin_orbit_per_eV_per_atom": 0.22, "dimensions_of_bonding": 3, "is_polar": false, "nearest_neighbours_Å": {"Cu–Cu": 2.54, "Cu–Sn": 2.64}, "neighbours": {"Cu1": "6 Cu at 2.58 Å and 6 Sn at 2.98 Å [distorted icosahedron]", "Cu2": "8 Cu (2 at 2.58 and 6 at 2.59 Å) and 3 Sn at 2.64 Å", "Cu3": "8 Cu at 2.54 to 2.72 Å and 3 Sn at 2.77 Å", "Cu4": "8 Cu at 2.54 to 2.82 Å and 4 Sn at 2.64 to 2.88 Å [anticuboctahedron]", "Sn": "13 Cu at 2.64 to 2.98 Å"}, "shortest_distances_of_other_pairs_Å": {"Sn–Sn": 3.87}, "lowest_mixture_of_other_formulas": [{"formula": "Cu", "share_of_atoms": 0.769}, {"formula": "Sn", "share_of_atoms": 0.231}], "energy_above_that_mixture_meV_per_atom": 31}, "measured": ["Measured at an unlisted temperature, in space group P6_3: a = 7.330 Å and c = 7.864 Å (Brandon et al., Acta Crystallographica B 31, 774, 1975; COD 2106488). The relaxed volume is 1.6% smaller. The relaxed crystal is more symmetric than the measured one: its cell's shape differs by strains of up to 0.7%, and its atoms are displaced by up to 0.15 Å.", "Measured on Cu20Sn6 (ζ-bronze, P63): density 8.95 g/cm³ (directly measured density).", "Measured: volume 14.02 Å³/atom (diffraction)."], "notes_on_the_results": {"notes": ["Learned potentials relaxed some other structures of this formula and put them higher, and DFT didn't calculate them. The nearest is in space group P-31m, and is estimated to lie about 195 meV per atom higher.", "The relaxed crystal is itself among the listed phases, one from the Materials Project, and the Materials Project or the COD lists a sample in its space group.", "No lower state came from starting with parallel spins."]}, "run_times": {"relaxation_and_ground_state": ["r²SCAN single point, 2 runs (26 atoms): 34 s (5×5×5 k-mesh, light settings) and 2.9 min (48 k-points, spin-polarised) on 4 vCPUs (Intel Xeon).", "r²SCAN single point, 3 runs (26 atoms): from 38 s (5×5×5 k-mesh, spin-polarised, light settings) to 50 s (7×7×7 k-mesh) on 16 vCPUs, summing to 2.2 min.", "r²SCAN relaxation (26 atoms, 5×5×5 k-mesh, 4 steps): 74 s on 16 vCPUs (AMD EPYC).", "r²SCAN single point with band energies (26 atoms, 180 k-points, bands at 101 k-points): 92 s on 16 vCPUs (AMD EPYC).", "r²SCAN single point with density of states (26 atoms, 4×4×4 k-mesh, 8×8×8 k-mesh for the density of states): 50 s on 16 vCPUs (AMD EPYC).", "r²SCAN+SOC single point with density of states (26 atoms, 4×4×4 k-mesh, 8×8×8 k-mesh for the density of states): 25 min on 16 vCPUs (AMD EPYC).", "Together these used 8.4 vCPU-hours."]}}